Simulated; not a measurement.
{"property": "binding of a point defect to a dislocation", "host": "InP", "host_structure": "zinc-blende", "dislocation": "90° Shockley partial", "burgers_vector": "1/6⟨112⟩, 2.41 Å long", "line": "⟨110⟩", "glide_plane": "{111}", "core": "In core", "form": "glide set, with the double-period reconstruction", "defect": "Si in place of P", "series": ["Substitutes for P, and its vacancy, at the 90° Shockley partial (In core; double period) in InP, by defect", "Si in place of P at the dislocations of InP, by dislocation"], "definition": "The defect's energy in the perfect crystal less that at its best place found at the core, each over the same cell without it, so that a positive value means attraction. The defect is defined by the atoms added and removed, and may take any shape. The main value has the Fermi level 64% of the way up each method's own gap, which is about as near to the middle as the clean cores stay neutral in HSE06, and on each side the charge that HSE06 makes stable there, among those found. The cores' own bands keep their filling.", "cell": "A periodic cell of 576 atoms, 16.7 Å long along the line, has two straight dislocations of opposite sign, joined by a ribbon of intrinsic stacking fault. Each lies 20 Å from the nearest other, and the cell was strained to cancel its mean stress, except along the line. The two cores are chemically unlike, and can carry opposite charges, which shifts each one's electrostatic potential. One dislocation takes the defect.", "method": "Plane-wave PAW DFT in our DFT code, at 0 K, with no vibrations or spin–orbit coupling. Every run has a cutoff of 330 eV (the middle of its fade, and below the program's default for many elements) and Gaussian smearing of 0.01 eV. r²SCAN relaxed the structures, at its own lattice. The values in HSE06 and a dielectric-dependent r²SCAN hybrid (10.3% exact exchange, which is 1/ε∞ in r²SCAN) are single points on those. Each supercell's energy follows our DFT code's search for lower electronic states, magnetic ones included. The reference is a perfect supercell of 576 atoms with the same length along the line. Forces are under 0.02 eV/Å, at the k-point (¼, ¼, ¼). Charged cells have Kumagai and Oba's correction, with r²SCAN's static permittivity (a mean of 12.7), and the two cells are aligned by the potential at the atoms farthest from the cores. A charge counts only where our own test finds its carriers bound to the defect, and not spread through the cell or along a core. A carrier that only a hybrid's own relaxation would trap is missed.", "search": "At the core the learned potential PET-MAD made 66 relaxations, from unlike sites and from random leaps. At each charge of the main search another learned potential relaxed 46 starts. DFT relaxed 27 structures: the lowest of those and some sites picked for their strain or bonding, and at other charges its own lowest and some with a bond opened. The perfect crystal was searched likewise, with 5 in DFT.", "known_errors": "This kind of calculation missed its small check against measurements. In Si, r²SCAN binds neutral O 44% and neutral B 90% more strongly than measured, and neutral Au 53% more weakly, though measurements average over sites. A weaker check of sites, mostly against images of nitride alloys, passed with 9 of 10: in eight cases in GaN, AlN and diamond (four from one experiment) r²SCAN puts the solute on the observed side of the core, as its size alone would, and in GaN it picks the dislocation that gathers more Al, but not the one that gathers more Mg. Binding energies in other hosts, and the charge levels, are unchecked. In 15 repeats, a cell with 1.8 times the atoms changed r²SCAN's binding by 0.025 eV (3%) on average, and by up to 0.08 eV (20%) for a charged dopant in GaAs. In 5, a longer line changed it by 0.016 eV (1%) on average. In 29 random cases, two searches from different seeds, one twice as wide and neither with exchanges of atoms, gave main values within 0.05 eV in 25. For a vacancy and an interstitial in SiC they differed by 0.6 and 0.7 eV (19 and 66%). In 6 cases the energy at some charge differed by over 0.1 eV, so the other charges and the levels are less sure. On 67 bindings in 14 semiconductors, r²SCAN in VASP differed by 0.024 eV (2%) on average, and at most by 0.18 eV (43%), for Cu in InP. That leaves out five in which VASP ended in another spin state, and those in which it gave no value. In 58 tests of r²SCAN, PBEsol and RPBE on small cells, these settings gave forces within 0.5% of those at 600 eV with the default cores.", "doubts": ["A charged defect's binding here includes the electrostatic potential of a charged line, which depends on the distance to the other core, and in a real crystal on its screening."], "charge": {"at_the_core": 1, "in_the_perfect_crystal": -1}, "binding_energy_eV": {"r²SCAN": 0.59, "HSE06": 0.7, "dielectric-dependent r²SCAN hybrid": 0.49}, "agreement": "All find attraction. They span 0.21 eV, or 35% of their mean size.", "by_charge": {"+3": {"r²SCAN at the core": "4 In at 2.54–2.76 Å, 0.0 μB, but not stable while the clean core is neutral, so the core itself may hold these carriers", "r²SCAN in the perfect crystal": "not calculated"}, "+2": {"r²SCAN at the core": "4 In at 2.55–2.80 Å, 1.0 μB, but not stable while the clean core is neutral, so the core itself may hold these carriers", "r²SCAN in the perfect crystal": "not calculated"}, "+1": {"r²SCAN at the core": "4 In at 2.56–2.86 Å, 0.0 μB", "r²SCAN in the perfect crystal": "leaves holes in a band"}, "0": {"r²SCAN at the core": "4 In at 2.57–2.61 Å, 1.0 μB", "r²SCAN in the perfect crystal": "4 In at 2.54–2.57 Å, 1.0 μB", "binding_eV": {"r²SCAN": 0.86}}, "−1": {"r²SCAN at the core": "4 In at 2.58–2.63 Å, 0.0 μB", "r²SCAN in the perfect crystal": "4 In at 2.53 Å, 0.0 μB", "binding_eV": {"r²SCAN": 0.26, "HSE06": 0.26}}}, "charge_levels": {"about": "Transitions between the charges that count, in eV above the perfect crystal's valence edge, so with no shallow, hydrogen-like ones. HSE06 has only the charges that r²SCAN makes stable in or near its gap, at the core or in the crystal. The core's are given only within the window in which the clean core stays neutral, as judged by the clean array's bands and by opening a bond to trap two carriers.", "r²SCAN": {"crystal's_gap": 1.03, "in_the_perfect_crystal": {"0/−1": 0.08}, "window": [0.54, 1.03], "at_the_core": {"+1/−1": 0.83}, "binding_eV_with_the_Fermi_level_at_the_window's_ends": [0.83, 0.26]}, "HSE06": {"crystal's_gap": 1.36, "in_the_perfect_crystal": {"0/−1": 0.14}, "window": [0.82, 1.35], "at_the_core": {"+1/−1": 1.09}, "binding_eV_with_the_Fermi_level_at_the_window's_ends": [0.8, 0.26]}}, "by_place": {"about": "r²SCAN's binding at each unlike place that it relaxed, with the charge −1 there and in the perfect crystal. It leaves out 3 where the defect didn't hold that charge or the other dislocation changed, which may be lower.", "columns": ["x from the core's middle (Å)", "y", "the clean site's volume (% over the crystal's)", "nearest atoms", "binding (eV)"], "rows": [[-2.6, -3.2, 7.4, "4 In at 2.58–2.63 Å", 0.26], [1.0, -3.3, 4.0, "4 In at 2.55–2.62 Å", 0.15], [-11.2, -10.3, 0.1, "4 In at 2.53–2.54 Å", 0.03, "between the dislocations"], [-1.1, 0.0, 0.9, "4 In at 2.52–2.58 Å", -0.32], [0.4, 0.0, 0.9, "4 In at 2.54–2.60 Å", -0.38], [-4.7, 0.0, -2.9, "4 In at 2.51–2.55 Å", -0.47]]}, "structures_in_r²SCAN": {"about": "Of the main states. Atoms are given in Å from the guest, with z along the line, and at the core y normal to {111}. The crystal's nearest neighbours are 2.56 Å apart. A Löwdin charge depends on its basis, and suits only a comparison of the two places.", "clean_core": {"period_ang": 8.35, "in_8.35_ang_of_line": {"rings_of_3_4_5_or_7_atoms": {"5": 4, "7": 8}, "atoms_without_their_four_usual_neighbours": {"In bonded to 1 In and 3 P": 4}}, "shortest_and_longest_bonds_ang": {"In–P": [2.5, 2.69], "In–In": [2.79, 2.79]}, "least_and_greatest_bond_angle_deg": [94, 139]}, "at_the_core": {"ang_from_the_core's_middle": 0.2, "side": "level with its middle", "clean_site's_Voronoi_volume_percent_over_the_crystal's": 0.9, "clean_site's_neighbours": {"In": 4}, "electron's_potential_energy_at_the_clean_site_over_the_far_atoms'_eV": 0.44, "nearest_atoms": "4 In at 2.56–2.86 Å", "ang_off_its_site": 0.94, "host_atoms_that_moved_over_0.3_bonds": 1, "Lowdin_charge_e": -0.23, "moment_added_to_the_cell_muB": 0.0, "charge_correction_eV": 0.06, "atoms": ["Si 0.00 0.00 0.00", "In -0.12 0.99 2.35", "In -0.03 -2.57 0.28", "In -0.61 0.97 -2.41", "In 2.73 0.81 0.25", "In -3.16 0.88 0.39", "P -0.12 3.44 -1.88", "P 1.27 -3.48 -1.79", "P -0.17 3.50 2.43", "P -2.52 -3.42 0.35", "P 0.81 -0.10 -4.21", "P 1.27 -3.50 2.33", "In -1.22 4.29 0.24", "P 0.79 -0.16 4.40", "P 4.13 -0.12 -1.70"]}, "in_the_perfect_crystal": {"nearest_atoms": "4 In at 2.53 Å", "ang_off_its_site": 0.0, "host_atoms_that_moved_over_0.3_bonds": 0, "Lowdin_charge_e": -0.29, "moment_added_to_the_cell_muB": 0.0, "charge_correction_eV": 0.05, "atoms": ["Si 0.00 0.00 0.00", "In -1.20 0.84 2.07", "In -1.19 0.85 -2.07", "In 2.39 0.84 0.00", "In 0.00 -2.53 0.00", "P -0.01 0.01 4.19", "P -0.01 0.01 -4.19", "P 2.44 3.42 0.00", "P -3.63 0.01 -2.11", "P -2.41 -3.44 0.00", "P 1.21 -3.44 2.09", "P -1.22 3.42 2.11", "P -3.63 0.01 2.11", "P -1.22 3.42 -2.11", "P 3.64 0.01 -2.09", "P 1.21 -3.44 -2.09", "P 3.64 0.01 2.09"]}}, "run_times": ["r²SCAN relaxation of the host alone in the dipole's cell, with a search for lower electronic states, in our DFT code (576 atoms): 53 s on one H100.", "a search of a defect's sites and shapes, with the learned potential PET-MAD, 2 runs (576 atoms): 136 to 241 s each on 16 vCPUs (AMD EPYC, Intel Xeon).", "r²SCAN relaxation of the defect in the dipole's cell, with a search for lower electronic states, in our DFT code, 27 runs (576 atoms): 48 to 226 s each on one H100.", "relaxations with a learned potential, and not DFT, 8 runs (576 atoms): 5 to 13 s each on one shared H100.", "r²SCAN relaxation of the host after the guest has left, in the dipole's cell, with a search for lower electronic states, in our DFT code, 3 runs (576 atoms): 64 to 72 s each on one H100.", "HSE06 single point of the defect in the dipole's cell, with a search for lower electronic states, in our DFT code, 3 runs (576 atoms): 118 to 136 s each on one H100.", "HSE06 single point of the host alone in the dipole's cell, with a search for lower electronic states, in our DFT code (576 atoms): 114 s on one H100.", "r²SCAN relaxation of carriers that the clean core traps, in the dipole's cell, with a search for lower electronic states, in our DFT code (576 atoms): 54 s on one H100.", "HSE06 single point of carriers that the clean core traps, in the dipole's cell, with a search for lower electronic states, in our DFT code (576 atoms): 113 s on one H200.", "r²SCAN relaxation of carriers that the clean core traps, in the dipole's cell, with a search for lower electronic states, in our DFT code (576 atoms): 85 s on one H200.", "dielectric-dependent r²SCAN hybrid single point of the defect in the dipole's cell, with a search for lower electronic states, in our DFT code (576 atoms): 164 s on one H100.", "dielectric-dependent r²SCAN hybrid single point of the host alone in the dipole's cell, with a search for lower electronic states, in our DFT code (576 atoms): 139 s on one H200.", "r²SCAN relaxation of the host alone in the perfect supercell, with a search for lower electronic states, in our DFT code (576 atoms): 46 s on one H100.", "r²SCAN relaxation of the defect in the perfect supercell, with a search for lower electronic states, in our DFT code, 5 runs (576 atoms): 54 to 109 s each on one H100.", "HSE06 single point of the defect in the perfect supercell, with a search for lower electronic states, in our DFT code, 2 runs (576 atoms): 117 to 177 s each on one H100.", "HSE06 single point of the host alone in the perfect supercell, with a search for lower electronic states, in our DFT code (576 atoms): 111 s on one H200.", "dielectric-dependent r²SCAN hybrid single point of the defect in the perfect supercell, with a search for lower electronic states, in our DFT code (576 atoms): 161 s on one H100.", "dielectric-dependent r²SCAN hybrid single point of the host alone in the perfect supercell, with a search for lower electronic states, in our DFT code (576 atoms): 148 s on one H200."]}